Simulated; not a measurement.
{"formula": "SrCaAgTe3", "space_group": "Cmcm", "property": "optical response and colour of a metal", "method": {"name": "r²SCAN+rVV10", "program": "dft", "known_error": "In our tests on 21 metals, its reflectance near 633 nm missed the measured one by 4 percentage points in the median, but by 19 to 28 in copper, TiN and AuAl₂, and in an earlier test by 38 in VN."}, "notes": ["The spectrum is that of independent particles, without local fields or spin–orbit coupling. The free electrons' damping isn't calculated, but taken as 0.1 eV. The transitions between bands are smeared by 0.1 eV, and their lifetimes, which would smooth peaks and dips, are left out.", "A reflectance is a flat surface's at normal incidence, and the colour is that of its mirror reflection in daylight. They and ε are means over polarisations. The film is free-standing and has that mean ε, and the sunlight is AM1.5G. The sphere is far smaller than the wavelength, and a value for a range is a mean over photon energy. The dip is the lowest clear local minimum from 390 to 750 nm, and its place is only rough.", "The lowest plasmon is taken as the first energy at which ε₁ rises through zero with an ε₂ under 2, or under 5 if that zero is sharp. The strongest peak of energy loss can lie far higher."], "structure": {"cell": {"a": 4.405, "b": 14.72, "c": 11.45}, "sites": [["Ag", "4c", 0, 0.4709, 0.25], ["Sr", "4c", 0, 0.7574, 0.25], ["Ca", "4a", 0, 0, 0], ["Te", "4c", 0, 0.0859, 0.25], ["Te", "8f", 0, 0.3518, 0.0615]], "relaxed_in": "r²SCAN+rVV10", "starting_structure": "a calculated one from the Alexandria database"}, "values": {"unscreened_plasma_energy_of_free_electrons_eV": 2.09, "least_unscreened_plasma_energy_over_polarisations_eV": 1.74, "polarisation_of_plasmon_and_onset": "along a", "lowest_plasmon_eV": 1.6, "interband_onset_eV": null, "width_of_clear_window_above_plasmon_eV": 0.0, "reflectance_percent": {"450 nm": 21, "550 nm": 13, "633 nm": 9, "650 nm": 8}, "permittivity_at_633_nm": {"ε1": 3.1, "ε2": 0.81}, "dip_in_reflectance": {"wavelength_nm": 700, "reflectance_percent": 6}, "interband_ε2": {"0.5 eV": 17, "0.75 eV": 12, "1 eV": 9.8, "1.25 eV": 7.3, "1.5 eV": 2.8, "2 eV": 0.69, "3 eV": 0.74, "5 eV": 8.4}, "colour_CIELAB": {"L*": 43, "a*": -3, "b*": -16, "C*": 16}, "sunlight_absorbed_by_an_opaque_piece_percent": 73, "daylight_through_a_10_nm_film_percent": 92, "width_of_hyperbolic_range_eV": 0.0, "absorption_of_a_small_sphere_in_water_um2_per_um3": {"400 to 700 nm": 1.9, "700 to 1350 nm": 17}, "mean_interband_ε2_from_800_to_2500_nm": 9.4}, "ground_state": {"method": "r²SCAN+rVV10", "program": "dft", "energy_above_hull_meV_per_atom": 106, "magnetic_order": "none"}, "notes_on_the_results": {"notes": ["The free electrons' plasma energy is 2.09 eV (2.4 along a, 2.1 along b and 1.7 along c). The plasmon is given for light polarised along a, where the crystal conducts best. That polarisation's ε₁ first rises through zero at 0.76 eV, but with an ε₂ of 11 that is too damped to count as a plasmon. The lowest zero that is sharp, or has little loss, is the plasmon at 1.60 eV. By axis, the lowest plasmons are: 1.60 eV (a zero at 0.76 eV is too damped) along a, none under 8 eV (a zero at 1.36 eV is too damped) along b and 1.62 eV (a zero at 0.74 eV is too damped) along c.", "Up to 8 eV, the mean ε₂ of the transitions between bands has a local peak of 12 at 4.2 eV. For light polarised along a, the ε₂ of the transitions between bands is already over 1 at 0.3 eV, the lowest energy that is looked at, so no onset is given. But it falls under 1 higher up. Counting only energies below 5 eV, it stays there longest from 1.73 eV, and that stretch ends at 3.35 eV. It is over 1 at the plasmon, so no clear window, in which it would stay under 1, opens there.", "Between 0.5 and 5 eV, a small sphere of it in water absorbs with its most prominent peak at 1.48 eV, where its cross-section for each volume is 32 μm² per μm³ and ε is −2.7 + 2.9i for the polarisation that absorbs most. By 5 eV that cross-section has risen further, to 46. The sphere's plasmon needs ε₁ near −3.5 and a small ε₂.", "From 0.74 eV to 1.22 eV, ε₁ is negative for one polarisation and positive for another, and that is the widest of several such stretches. But to count as hyperbolic it has to be larger in size than ε₂ in both, and no such range is 0.05 eV wide. Within that stretch it comes nearest at 1.08 eV, where ε is −3.6 + 9.6i along a, −4.0 + 8.1i along b and 4.0 + 11i along c."]}, "run_times": {"this_property": ["r²SCAN+rVV10 single point with independent-particle optics (12 atoms, 160 k-points, 40-point k-mesh for the optics, 208 bands, k·p interpolation between the k-points): 46 s on 16 vCPUs (AMD EPYC)."]}}